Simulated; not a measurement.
{"formula": "SrPdSn", "space_group": "P-62m", "property": "relaxed structure and formation energy", "method": {"name": "r²SCAN", "program": "dft", "known_error": "On alloys and other crystals with few anions or none in our tests, it missed measured formation enthalpies by 0.05 eV per atom and volumes by 1.5% on average. Its competing phases and elements may have used any of our builds. Put on one zero, their energies agreed within 0.13 meV per atom in nine of ten, but about one magnetic run in fifty ended in another state."}, "notes": ["A learned potential took the relaxation's first steps, and DFT finished it. No distortion of lower symmetry was looked for, except any that an order of spins or orbitals brings, so the crystal may be unstable against one.", "The values with spin–orbit coupling rest on a further run, with no atom moved. All the others leave it out.", "The hull is built from a list of measured and predicted phases of these elements, in the same method. Most of those were relaxed by a learned potential and then loosely by DFT, which in a few left the potential's cell as it was.", "In our tests the cohesive energies of 22 transition metals missed by 0.4 eV per atom on average, and a compound carries its elements' errors in proportion.", "The states at the Fermi level are averaged over about 0.1 eV.", "A label such as Pd1 counts that element's sites, in the structure's order.", "The formation energy is relative to fcc Sr (ferromagnetic in r²SCAN, unlike the real metal; the moments lower that metal by about 8 meV per Sr atom), fcc Pd (ferromagnetic in r²SCAN, unlike the real metal; the moments lower that metal by about 10 meV per Pd atom) and grey Sn.", "r²SCAN puts grey tin, the reference for Sn, about 0.1 eV per atom too far below white tin, the metal (against the real difference in Mehl et al., arXiv:2010.07168). So a metal's formation energy can be about 0.1 eV too high for each Sn atom, as our fit to measured intermetallics also finds, with a wide scatter. That changes its energy above the hull only where elemental Sn is a competing phase."], "values": {"formation_energy_eV_per_atom": -0.751, "energy_above_hull_meV_per_atom": 57, "cohesive_energy_eV_per_atom": 3.8, "band_gap_eV": 0.0, "states_at_fermi_level_per_eV_per_atom": 0.44, "unenhanced_sommerfeld_coefficient_mJ_per_K2_per_mol_of_atoms": 1.04, "density_g_per_cm3": 7.06, "volume_Å3_per_atom": 24.51, "magnetic_order": "none", "formation_energy_with_spin_orbit_eV_per_atom": -0.747, "band_gap_with_spin_orbit_eV": 0.0, "states_at_fermi_level_with_spin_orbit_per_eV_per_atom": 0.45, "dimensions_of_bonding": 3, "is_polar": false, "nearest_neighbours_Å": {"Pd–Sn": 2.87, "Sr–Pd": 3.16}, "neighbours": {"Sr": "5 Pd (1 at 3.16 and 4 at 3.17 Å) and 6 Sn (2 at 3.41 and 4 at 3.51 Å)", "Pd1": "6 Sn at 2.87 Å and 3 Sr at 3.16 Å", "Pd2": "3 Sn at 2.95 Å and 6 Sr at 3.17 Å", "Sn": "4 Pd (2 at 2.87 and 2 at 2.95 Å), 2 Sn at 3.21 Å and 6 Sr (2 at 3.41 and 4 at 3.51 Å)"}, "shortest_distances_of_other_pairs_Å": {"Sr–Sr": 3.98}, "lowest_mixture_of_other_formulas": [{"formula": "Sr4Pd4Sn3", "space_group": "C2/c", "share_of_atoms": 0.611, "formation_energy_eV_per_atom": -0.803, "structure_is_by_analogy": true}, {"formula": "SrPd2Sn2", "space_group": "P2_1/m", "share_of_atoms": 0.278, "formation_energy_eV_per_atom": -0.747, "structure_is_from": "OQMD"}, {"formula": "SrSn", "space_group": "Cmcm", "share_of_atoms": 0.111, "formation_energy_eV_per_atom": -0.795, "structure_is_from": "the Materials Project"}], "energy_above_that_mixture_meV_per_atom": 35}, "structure": {"cell": {"a": 7.631, "c": 4.374}, "sites": [["Sr", "3f", 0.4143, 0, 0], ["Pd", "1a", 0, 0, 0], ["Pd", "2d", "1/3", "2/3", 0.5], ["Sn", "3g", 0.7568, 0, 0.5]], "relaxed_in": "r²SCAN", "before_relaxation": {"source": "a calculated one from the Alexandria database", "space_group": "P-62m", "cell": {"a": 7.656, "c": 4.44}, "sites": [["Sr", "3f", 0.4142, 0, 0], ["Pd", "1a", 0, 0, 0], ["Pd", "2d", "1/3", "2/3", 0.5], ["Sn", "3g", 0.7577, 0, 0.5]]}}, "notes_on_the_results": {"notes": ["The crystal lies 57 meV per atom above another structure of this formula, one from Alexandria in space group P2_1/c. That structure has a formation energy of −0.808 eV per atom and 26.7 Å³ per atom, and is listed with 12 atoms in its primitive cell. On its own mesh of k-points, that structure's gap is zero in r²SCAN.", "No lower state came from starting with parallel or opposed spins."]}, "run_times": {"relaxation_and_ground_state": ["The learned potential PET-MAD, first guess at the structure, which DFT may not use (9 atoms): 10 s on 4 vCPUs (AMD EPYC).", "r²SCAN single point, 9 runs (9 atoms): from 10 s (200 k-points, light settings) to 31 s (588 k-points) on 4 vCPUs (Intel Xeon), summing to 3.0 min.", "r²SCAN single point, 3 runs (18 atoms, spin-polarised, light settings): from 16 s (100 k-points) to 34 s (144 k-points) on 16 vCPUs (Intel Xeon), summing to 71 s.", "r²SCAN relaxation (9 atoms, 225 k-points, 4 steps): 18 s on 4 vCPUs (Intel Xeon).", "r²SCAN relaxation (9 atoms, 588 k-points, 4 steps): 12 s on 16 vCPUs (Intel Xeon).", "r²SCAN single point with band energies (9 atoms, 225 k-points, bands at 116 k-points): 27 s on 16 vCPUs (Intel Xeon).", "r²SCAN single point with density of states (9 atoms, 112 k-points, 896-point k-mesh for the density of states): 35 s on 4 vCPUs (Intel Xeon).", "r²SCAN+SOC single point with density of states (9 atoms, 112 k-points, 896-point k-mesh for the density of states): 27 s on 16 vCPUs (Intel Xeon).", "Together these used 53 vCPU-minutes."]}}